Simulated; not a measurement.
{"formula": "La2Rh2Pd4B", "space_group": "P4/mmm", "property": "relaxed structure and formation energy", "method": {"name": "r²SCAN", "program": "dft", "known_error": "On alloys and other crystals with few anions or none in our tests, it missed measured formation enthalpies by 0.05 eV per atom and volumes by 1.5% on average. Its competing phases and elements may have used one too. Put on one zero, their energies agreed within 0.13 meV per atom in nine of ten, but about one magnetic run in fifty ended in another state."}, "notes": ["A learned potential took the relaxation's first steps, and DFT finished it. No distortion of lower symmetry was looked for, except any that an order of spins or orbitals brings, so the crystal may be unstable against one.", "The hull is built from a list of measured and predicted phases of these elements, in the same method. Most of those were relaxed by a learned potential and then loosely by DFT, which in a few left the potential's cell as it was.", "In our tests the cohesive energies of 22 transition metals missed by 0.4 eV per atom on average, and a compound carries its elements' errors in proportion.", "The states at the Fermi level are averaged over about 0.1 eV.", "A label such as Pd1 counts that element's sites, in the structure's order.", "Our list of phases has no other structure of this formula, so none was compared."], "structure": {"cell": {"a": 4.276, "c": 8.335}, "sites": [["La", "2g", 0, 0, 0.2497], ["Rh", "2e", 0, 0.5, 0.5], ["Pd", "2f", 0, 0.5, 0], ["Pd", "2h", 0.5, 0.5, 0.2397], ["B", "1d", 0.5, 0.5, 0.5]], "relaxed_in": "r²SCAN", "before_relaxation": {"source": "a calculated one, made by putting other elements into a structure from the Materials Project or the Crystallography Open Database and relaxing it with the learned potential PET-OMat", "space_group": "P4/mmm", "cell": {"a": 4.299, "c": 8.397}, "sites": [["La", "2g", 0, 0, 0.2492], ["Rh", "2e", 0, 0.5, 0.5], ["Pd", "2f", 0, 0.5, 0], ["Pd", "2h", 0.5, 0.5, 0.241], ["B", "1d", 0.5, 0.5, 0.5]]}}, "values": {"formation_energy_eV_per_atom": -0.806, "energy_above_hull_meV_per_atom": 0, "cohesive_energy_eV_per_atom": 5.4, "band_gap_eV": 0.0, "states_at_fermi_level_per_eV_per_atom": 0.19, "unenhanced_sommerfeld_coefficient_mJ_per_K2_per_mol_of_atoms": 0.46, "density_g_per_cm3": 10.03, "volume_Å3_per_atom": 16.93, "magnetic_order": "none", "dimensions_of_bonding": 3, "is_polar": false, "nearest_neighbours_Å": {"Rh–B": 2.14, "Pd–B": 2.17, "Pd–Pd": 2.93, "La–Pd": 2.98}, "neighbours": {"La": "8 Pd (4 at 2.98 and 4 at 3.02 Å) and 4 Rh at 2.99 Å [cuboctahedron]", "Rh": "2 B at 2.14 Å (180° apart), 4 La at 2.99 Å, 4 Rh at 3.02 Å and 4 Pd at 3.05 Å", "Pd1": "8 Pd (4 at 2.93 and 4 at 3.02 Å) and 4 La at 2.98 Å [cuboctahedron]", "Pd2": "1 B at 2.17 Å, 4 Pd at 2.93 Å, 4 La at 3.02 Å and 4 Rh at 3.05 Å", "B": "4 Rh at 2.14 Å and 2 Pd at 2.17 Å [BRh₄Pd₂ octahedron]"}, "lowest_mixture_of_other_formulas": [{"formula": "LaPd3", "space_group": "Pm-3m", "share_of_atoms": 0.593, "formation_energy_eV_per_atom": -0.82, "structure_is_from": "the Materials Project"}, {"formula": "LaRh3B", "space_group": "Pm-3m", "share_of_atoms": 0.222, "formation_energy_eV_per_atom": -0.733, "structure_is_from": "the Materials Project"}, {"formula": "La2Rh5B4", "space_group": "Fmmm", "share_of_atoms": 0.122, "formation_energy_eV_per_atom": -0.762, "structure_is_from": "the Materials Project"}, {"formula": "La2Rh9B6", "space_group": "P6/mmm", "share_of_atoms": 0.063, "formation_energy_eV_per_atom": -0.709, "structure_is_from": "the Materials Project"}], "energy_above_that_mixture_meV_per_atom": -20}, "notes_on_the_results": {"notes": ["The formation energy is relative to double hcp La, fcc Rh, fcc Pd (ferromagnetic in r²SCAN, unlike the real metal; the moments lower that metal by about 10 meV per Pd atom) and α-rhombohedral B.", "No lower state came from starting with parallel spins."]}, "run_times": {"relaxation_and_ground_state": ["The learned potential PET-MAD, first guess at the structure, which DFT may not use (9 atoms): 9 s on 4 vCPUs (Intel Xeon).", "r²SCAN single point, 5 runs (9 atoms): from 9 s (192 k-points, light settings) to 20 s (576 k-points) on 4 vCPUs (AMD EPYC), summing to 74 s.", "r²SCAN relaxation (9 atoms, 294 k-points, 5 steps): 22 s on 4 vCPUs (AMD EPYC).", "r²SCAN single point with band energies (9 atoms, 294 k-points, bands at 158 k-points): 12 s on 16 vCPUs (AMD EPYC).", "Together these used 10 vCPU-minutes."]}}